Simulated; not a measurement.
{"formula": "Pd2PtSe6", "space_group": "C2/m", "property": "orbital make-up of the electronic states", "method": {"name": "r²SCAN+rVV10, with Löwdin's projections of the states", "program": "our DFT code", "known_error": "In our tests on 61 crystals, our DFT code and VASP agreed within 0.05 eV on a centre and 1 point on a share nine times in ten, but another choice of orbitals often changes a share by 10 to 60% of itself, and typically moves a centre by 0.1 eV, or by 0.3 for an early metal's d and 0.7 for a metal's p."}, "notes": ["Our DFT code projects the states on free atoms' orbitals, made orthogonal by Löwdin's method, and our own script averages over energy, so counts and shares are approximate.", "A shell's centre is the mean energy of the middle 80% of its filled states, over all its element's atoms, and its marks are the means around their 10% and 90% points. Its count includes its share of the bonds, so a formally empty shell has one too.", "Energies are from the Fermi level, and states are counted down to −12 eV, or −17 for Se 4p. A shell may have gaps between its marks, so its centre is a mean and needn't be a level. Weight in a distant band can pull a mark far out, and the centre too.", "Densities of states are of both spins, and are converged to about 5%, except beside narrow peaks and in dips. Those at the Fermi level are averaged over about 0.1 eV, so beside a steep edge they take in its tail.", "The rest of the states lies in shells that aren't named, such as most elements' outer s, or in no orbital, as between the atoms. Most metals' empty p shells aren't projected on, so their neighbours' counts and shares take in part of that weight.", "These states are calculated without spin–orbit coupling, which would split Pt 5d and Se 4p."], "caution": "The crystal's structure or ground state is in some doubt; see the notes after the results.", "values": {"filled_shells": {"Pd 4d": {"electrons_per_atom": 8.7, "centre_eV": -4.26, "lower_mark_eV": -5.8, "upper_mark_eV": -2.4}, "Pt 5d": {"electrons_per_atom": 8.4, "centre_eV": -4.32, "lower_mark_eV": -6.1, "upper_mark_eV": -2.0}, "Se 4p": {"electrons_per_atom": 4.3, "centre_eV": -3.42, "lower_mark_eV": -6.0, "upper_mark_eV": -1.0}}, "states_at_the_fermi_level_per_eV_per_atom": 0.11, "mean_states_per_eV_per_atom_in_ranges_from_the_fermi_level": {"−1.5 to 0 eV": 0.42, "−0.3 to 0 eV": 0.1, "0 to 0.3 eV": 0.22, "0 to 1.5 eV": 0.61}, "shares_at_the_fermi_level_percent": {"Se 4p": 75, "Pd 4d": 15, "Pt 5d": 5, "the rest": 5}, "states_at_the_fermi_level_per_eV_per_atom_of_its_element": {"Pd 4d": 0.078, "Pt 5d": 0.051, "Se 4p": 0.13}}, "structure": {"cell": {"a": 11.607, "b": 3.682, "c": 10.236, "beta": 113.29}, "sites": [["Pd", "4i", 0.333, 0, 0.6666], ["Pt", "2a", 0, 0, 0], ["Se", "4i", 0.0076, 0, 0.2479], ["Se", "4i", 0.3258, 0, 0.4188], ["Se", "4i", 0.3411, 0, 0.9155]], "relaxed_in": "r²SCAN+rVV10", "starting_structure": "a calculated one from the Alexandria database"}, "ground_state": {"method": "r²SCAN+rVV10", "program": "our DFT code", "energy_above_hull_meV_per_atom": 30, "magnetic_order": "none"}, "notes_on_the_results": {"notes": ["Within 1.5 eV of the Fermi level the density of states, per eV and atom and averaged over about 0.1 eV, is highest (0.89) at +1.25 eV. Within 1.5 eV of the Fermi level it is lowest (0.090) at −0.10 eV.", "The remaining notes are on the crystal's structure and ground state.", "The ground state's bands, in r²SCAN+rVV10, touch or overlap only slightly, and that functional can close a real gap.", "Spin–orbit coupling takes the ground state's density of states at the Fermi level from 0.11 to 0.15 per eV per atom."]}, "run_times": {"this_property": ["Our DFT code, r²SCAN+rVV10 single point with density of states (9 atoms, 10×10×10 k-mesh, 19×19×19 k-mesh for the density of states): 2.4 min on 16 vCPUs (AMD EPYC)."]}}